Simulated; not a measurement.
{"formula": "Pd3PtSe4", "space_group": "P4_2/m", "property": "Bader charges", "method": {"name": "r²SCAN, with Bader's analysis of the density", "program": "our DFT code", "known_error": "In our tests on over 100 crystals, our DFT code's and VASP's mean charges of an element differed by 0.01 e in the median, and by about 0.3 e at most, in perchlorates, where our DFT code's match a calculation with all the electrons."}, "notes": ["A Bader charge is not an oxidation state: in a salt it's usually smaller, and in an alloy it also counts how the atoms share the space.", "Our own script averages the atoms' charges, and gives any maximum of the density on a bond between two like atoms of a non-metal or metalloid to those atoms.", "Electrons between the atoms, as in an electride, count as an atom's unless the density has a maximum there.", "The values leave out spin–orbit coupling."], "caution": "The crystal's structure or ground state is in some doubt; see the notes after the results.", "structure": {"cell": {"a": 6.795, "c": 6.972}, "sites": [["Pd", "2e", 0, 0, 0.25], ["Pd", "4j", 0.4668, 0.2583, 0], ["Pt", "2c", 0, 0.5, 0], ["Se", "8k", 0.1918, 0.3093, 0.2284]], "relaxed_in": "r²SCAN", "starting_structure": "a calculated one, made by putting other elements into a structure from the Materials Project or the Crystallography Open Database and relaxing it with the learned potential PET-OMat"}, "values": {"mean_charges_e": {"Pd": 0.21, "Pt": 0.03, "Se": -0.17}, "mean_basin_volumes_Å3": {"Pd": 19.4, "Pt": 20.7, "Se": 20.5}}, "ground_state": {"method": "r²SCAN", "program": "our DFT code", "energy_above_hull_meV_per_atom": 1, "magnetic_order": "none"}, "notes_on_the_results": {"notes": ["The remaining notes are on the crystal's structure and ground state.", "The ground state's bands, in r²SCAN, touch or overlap only slightly, and that functional can close a real gap.", "Spin–orbit coupling takes the ground state's density of states at the Fermi level from 0.04 to 0.11 per eV per atom."]}, "run_times": {"this_property": ["Our DFT code, r²SCAN single point with Bader charges (16 atoms, 250 k-points): 13 s on 16 vCPUs (AMD EPYC)."]}}